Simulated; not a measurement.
{"formula": "WCo2Rh", "space_group": "Ama2", "property": "altermagnetism and spin splitting", "method": {"name": "r²SCAN", "program": "dft", "known_error": "Its classing of a given order agreed with a second analysis for all 137 antiferromagnets in our tests, so it is as sure as the calculated order and structure."}, "notes": ["The values leave out spin–orbit coupling.", "The remaining notes are on the crystal's structure and ground state.", "r²SCAN puts the magnetic metals Cr, Fe and Co too low in energy beside many of their compounds, so one that has been made can seem unstable, most of all where that element is among its competing phases.", "r²SCAN can give a metal moments that are too large, or that the real one lacks, and can choose the wrong order."], "caution": "The crystal's structure or ground state is in some doubt; see the notes after the results.", "structure": {"cell": {"a": 4.228, "b": 9.111, "c": 5.203}, "sites": [["W", "4b", 0.25, 0.1684, 0], ["Co", "4b", 0.25, 0.1638, 0.4872], ["Co", "4b", 0.25, 0.4172, 0.7452], ["Rh", "4b", 0.25, 0.4138, 0.2371]], "relaxed_in": "r²SCAN", "starting_structure": "a calculated one from the Open Quantum Materials Database"}, "values": {"is_altermagnet": false, "largest_spin_moment_within_a_sphere_μB": 1.41, "best_other_order_less_best_altermagnet_meV_per_magnetic_atom": -60}, "ground_state": {"method": "r²SCAN", "program": "dft", "energy_above_hull_meV_per_atom": 95, "magnetic_order": "antiferromagnetic"}, "notes_on_the_results": {"notes": ["In the calculated order, spins are parallel out to 2.60 Å, and opposed in half of the Co1–Co2 pairs at 2.67 Å and in none of the Co1–Co1 pairs at 3.66 Å. An element's sites are numbered as they come in the structure. The real crystal's pattern can be another.", "It isn't an altermagnet, since a translation takes one spin's atoms to the other's, which makes the two spins' bands the same at every k-point. Of the orders that were searched, the best altermagnet lies 60 meV per Co higher. That compares the best order of each sort on the structure and k-points of the search's rougher runs, and so leaves out what each gains by relaxing.", "The remaining notes are on the crystal's structure and ground state.", "In its magnetic order, a distortion strains the crystal by up to 0.3%, which is averaged out in the structure that is given."]}}